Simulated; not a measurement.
{"formula": "Sc6Cu2Zn", "space_group": "Immm", "property": "Bader charges", "method": {"name": "r²SCAN, with Bader's analysis of the density", "program": "our DFT code", "known_error": "In our tests on over 100 crystals, our DFT code's and VASP's mean charges of an element differed by 0.01 e in the median, and by about 0.3 e at most, in perchlorates, where our DFT code's match a calculation with all the electrons."}, "notes": ["Sites are numbered by element in the order of the structure's list, and are given only where an element's atoms differ by 0.05 e or more.", "A Bader charge is not an oxidation state: in a salt it's usually smaller, and in an alloy it also counts how the atoms share the space.", "Our own script averages the atoms' charges, and gives any maximum of the density on a bond between two like atoms of a non-metal or metalloid to those atoms.", "Electrons between the atoms, as in an electride, count as an atom's unless the density has a maximum there."], "structure": {"cell": {"a": 8.837, "b": 8.971, "c": 9.187}, "sites": [["Sc", "8l", 0, 0.2148, 0.1758], ["Sc", "8m", 0.2998, 0, 0.2394], ["Sc", "8n", 0.3184, 0.276, 0], ["Cu", "4e", 0.1406, 0, 0], ["Cu", "4i", 0, 0, 0.3715], ["Zn", "2b", 0, 0.5, 0.5], ["Zn", "2d", 0.5, 0, 0.5]], "relaxed_in": "r²SCAN", "starting_structure": "a calculated one from the Alexandria database"}, "values": {"mean_charges_e": {"Sc": 1.08, "Cu": -2.03, "Zn": -2.44}, "charges_of_unlike_sites_e": {"Sc1": 1.2, "Sc2": 0.79, "Sc3": 1.26, "Cu1": -1.97, "Cu2": -2.08, "Zn1": -2.2, "Zn2": -2.68}, "mean_basin_volumes_Å3": {"Sc": 15.9, "Cu": 26.1, "Zn": 34.6}}, "ground_state": {"method": "r²SCAN", "program": "our DFT code", "energy_above_hull_meV_per_atom": 40, "magnetic_order": "none"}, "run_times": {"this_property": ["Our DFT code, r²SCAN single point with Bader charges (18 atoms, 256 k-points): 25 s on 16 vCPUs (AMD EPYC)."]}}